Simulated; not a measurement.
{"material": "amorphous Ta₂O₅", "defect": "interstitial Na", "method": "These results are calculated by density functional theory, in the hybrid HSE06 unless a key names another functional. The film is modelled by 6 periodic cells, with no surface, which were chosen from 8 for a low energy and a wide gap. First the learned potential PET-MAD-S 1.6 quenched them from the melt at about 70 K/ps, with springs to keep hot anions from pairing. r²SCAN then aged each by keeping whichever of over 100 local disturbances lowered it, and r²SCAN+rVV10 relaxed it to zero stress. Plain r²SCAN then relaxed its atoms once more. Each site is a random hollow of a cell. The film only relaxes about the defect, and isn't melted or annealed with it, so an impurity that was there during growth may be bonded otherwise. The search can move the defect by a bond or more, and to another place at each charge. Our plane-wave PAW DFT code relaxed each charge at fixed volume and spin, first in r²SCAN (500 eV) from distorted starts and from the neighbouring charges' structures, and then in HSE06 (450 eV) from the best of those, at Γ. Spin–orbit coupling and zero-point motion are left out. Charged cells have Kumagai and Oba's correction, and vertical levels that of Gake et al., both in our own code, with the film's dielectric constants from perturbation theory in r²SCAN, at Γ in one to three of its cells.", "known_error": "In our tests, mostly on vacancies, H and main-group guests in oxides and nitrides, a site's thermodynamic level in HSE06 moved by 0.05 eV in VASP at the same structures (root mean square), by 0.2 in a cell four times as large, and by 0.2 with 60% more starts, which moved a mean of six sites by 0.1. Most hardly moved, and a few by 1 eV or more. Those starts moved HSE06's vertical levels by 0.4 eV, and formation energies in both HSE06 and r²SCAN by 0.2, apart from two sites in Si₃N₄. Where we compared them, HSE06's gaps of such cells lay from about 1.5 eV under measured ones (SiO₂ and AlN) to about 1 over (Nb₂O₅), so whether a level near an edge is in a real film's gap isn't settled.", "check_against_measurements": "In HSE06, eleven vertical levels in amorphous oxides were 0.9 eV from measured absorption, photoemission and detrapping energies (root mean square), which misses our bar of 0.6, though an absorption also has the attraction that these leave out. The error in a change was 1.2 eV, against 2.1 for predicting none. HSE06's thermodynamic levels in two silicate glasses failed against redox potentials in melts: under 80% of pairs were in order, and changes were worse than predicting none. A melt compensates each charge and these cells don't, and the errors follow the defect's charge, by about 1 eV for each unit.", "definitions": "A level is the Fermi level at which two relaxed charges are equal in energy, whatever barrier lies between them. A vertical level keeps the atoms of its first charge, and has no attraction between electron and hole. Each method's edges are its own highest filled and lowest empty levels of the same cell with nothing added. They can be tail states, and they and the film's own traps can lie on the miscoordinated atoms that a fast quench leaves. U is the level at which a charge gains an electron less that at which it loses one. It is given only at sites where every carrier is on or beside the defect, and the spin on the Na changes in both steps with no bond between anions made or broken, so its mean needn't be the difference of the mean levels. A carrier counts as spread if under about half of it lies in a sphere of 15 atoms' volume. So small a cell can't hold a shallow, hydrogen-like state. A state with no unpaired electron is spin-restricted. Each method has its own state of each charge, which is the lowest that it found, except that one with a spread carrier has to be 0.7 eV lower to count, and one with a carrier trapped elsewhere 0.5 eV. Charges that weren't tried can be lower, as the film itself can trap further carriers. A bond is any contact within 0.45 Å of the covalent radii's sum that no third atom bridges at over 80°. Formation energies have the Fermi level at the method's own valence edge, and exchange atoms with bcc Na. They leave out what the glass itself gained, where undoing the defect shows a gain. If the Na held all the change, its formal valence would be the charge. An atom's spin or share is that in its Voronoi cell.", "charges_tried": ["+1", "0"], "site": "5 of 6", "place_angstrom": [9.32, 6.89, 11.08], "the_host_cells_atoms_by_number_of_bonds_in_r2scan": {"O": {"2": 46, "3": 28, "4": 1}, "Ta": {"5": 4, "6": 22, "7": 4}}, "structure_before_relaxing_made_from_the_r2scan_host": {"lattice_angstrom": [[11.188, -0.169, 0.145], [-0.169, 11.082, -0.002], [0.145, -0.003, 11.201]], "positions_angstrom": {"O1": [6.1, 0.51, 3.44], "O2": [3.11, 2.19, 7.35], "O3": [4.38, 4.87, 0.02], "O4": [6.13, 5.09, 5.58], "O5": [0.82, 10.47, 2.0], "O6": [4.6, 9.61, 4.82], "O7": [9.09, 10.78, 1.97], "O8": [0.57, 0.98, 8.39], "O9": [0.73, 4.13, 7.54], "O10": [9.71, 7.68, 3.4], "O11": [3.5, 2.63, 1.59], "O12": [9.59, 8.35, 9.29], "O13": [4.01, 9.97, 1.25], "O14": [8.76, 10.92, 9.41], "O15": [4.6, 9.09, 10.07], "O16": [3.33, 5.51, 2.93], "O17": [3.1, 0.1, 9.02], "O18": [5.71, 1.5, 1.23], "O19": [4.59, 2.23, 10.13], "O20": [6.05, 4.83, 8.09], "O21": [6.39, 0.8, 9.21], "O22": [9.71, 0.14, 6.88], "O23": [9.81, 6.3, 5.38], "O24": [10.11, 3.0, 6.06], "O25": [3.86, 6.84, 5.2], "O26": [0.37, 4.98, 4.87], "O27": [10.15, 3.55, 3.37], "O28": [6.95, 10.17, 12.5], "O29": [2.79, 3.98, 9.33], "O30": [-0.03, 6.55, 7.56], "O31": [8.14, 2.35, 8.05], "O32": [9.14, 8.61, 0.85], "O33": [0.93, 9.66, 8.52], "O34": [7.57, 3.11, 5.21], "O35": [7.09, 9.66, 7.77], "O36": [0.01, 6.6, 10.35], "O37": [0.49, 1.55, 3.14], "O38": [0.89, 6.17, 2.88], "O39": [8.79, 1.08, 3.94], "O40": [1.52, 7.44, 5.15], "O41": [5.89, 5.18, 2.36], "O42": [2.36, 9.25, 3.44], "O43": [8.45, 7.59, 7.0], "O44": [1.82, 1.86, 10.88], "O45": [2.09, 7.64, 9.39], "O46": [1.74, 10.23, 5.74], "O47": [2.69, 7.3, 1.06], "O48": [7.92, 6.28, 9.79], "O49": [4.79, 10.83, 7.16], "O50": [7.19, 0.45, 6.14], "O51": [6.9, 3.79, 10.48], "O52": [0.43, 8.21, 1.3], "O53": [1.65, 4.66, 0.56], "O54": [2.71, 4.32, 5.5], "O55": [5.72, 6.98, 11.16], "O56": [10.16, 5.57, 1.59], "O57": [7.99, 1.14, 0.3], "O58": [3.09, 0.8, 3.71], "O59": [7.5, 2.82, 2.52], "O60": [0.53, 1.07, 5.44], "O61": [8.24, 5.35, 3.58], "O62": [7.25, 9.03, 10.39], "O63": [5.06, 3.07, 3.88], "O64": [3.33, 8.65, 7.23], "O65": [7.87, 9.23, 5.02], "O66": [10.68, -0.37, -0.19], "O67": [5.18, 7.85, 2.11], "O68": [5.91, 7.12, 8.54], "O69": [3.61, 5.64, 7.52], "O70": [5.64, 2.48, 7.24], "O71": [10.62, 9.77, 4.23], "O72": [2.04, 9.85, 10.88], "O73": [10.64, 8.9, 6.71], "O74": [8.71, 4.79, 7.34], "O75": [5.92, 7.94, 6.22], "Ta76": [8.67, 10.23, 11.2], "Ta77": [4.54, 1.67, 2.87], "Ta78": [6.48, 2.0, 10.72], "Ta79": [6.83, 4.14, 3.71], "Ta80": [2.9, 3.38, -0.1], "Ta81": [3.0, 8.69, 5.35], "Ta82": [2.57, 3.99, 7.44], "Ta83": [1.21, 0.3, 10.06], "Ta84": [7.77, 7.99, 8.67], "Ta85": [10.18, 5.46, 3.55], "Ta86": [0.65, 6.26, 0.85], "Ta87": [8.11, 0.46, 7.83], "Ta88": [3.06, 9.19, 9.05], "Ta89": [5.53, 8.94, 0.55], "Ta90": [11.35, 10.69, 7.07], "Ta91": [5.21, 6.3, 6.72], "Ta92": [6.24, 5.57, 9.9], "Ta93": [4.51, 6.12, 1.58], "Ta94": [7.18, 3.6, 6.96], "Ta95": [10.26, 9.18, 2.29], "Ta96": [4.57, 1.22, 8.19], "Ta97": [10.3, 2.02, 4.45], "Ta98": [7.61, 0.88, 2.38], "Ta99": [10.47, 4.8, 6.7], "Ta100": [0.14, 7.77, 8.89], "Ta101": [9.44, 8.26, 5.37], "Ta102": [1.36, 0.01, 3.9], "Ta103": [2.2, 5.79, 4.43], "Ta104": [6.16, 9.85, 5.91], "Ta105": [2.3, 9.15, 1.49], "Na106": [9.32, 6.89, 11.08]}}, "gap_in_hse06_ev": 4.89, "gap_in_r2scan_ev": 3.77, "levels": [{"charges": "+1/0", "above_valence_edge_in_hse06_ev": 4.51, "below_conduction_edge_in_hse06_ev": 0.38, "above_valence_edge_in_r2scan_ev": 3.65, "notes_on_hse06": ["Here a carrier lies mainly on the film's atoms beyond the defect's first neighbours at charge 0, in a trap that the film has anyway or that the defect made."]}], "states_in_hse06": [{"charge": "+1", "unpaired_electrons": 0, "lowest_of_the_charges_tried_at_fermi_levels": "below 4.51 eV", "formation_energy_in_r2scan_ev": -5.24, "correction_included_in_hse06_ev": 0.2, "bonds_of_the_added_Na": "O at 2.22, O at 2.32, O at 2.39, O at 2.65 Å", "unpaired_electrons_tried_in_either_method": [0], "starts": {"HSE06": 2, "r²SCAN": 6}, "largest_force_ev_per_angstrom": 0.024, "relaxed_positions_of_atoms_that_moved_over_0.15_angstrom": {"O61": [8.27, 5.37, 3.43], "Na106": [8.42, 6.42, 12.2]}}, {"charge": "0", "unpaired_electrons": 1, "carriers": "some trapped elsewhere in the film", "lowest_of_the_charges_tried_at_fermi_levels": "above 4.51 eV", "formation_energy_in_r2scan_ev": -1.58, "bonds_of_the_added_Na": "O at 2.17, O at 2.20, O at 2.29, O at 2.63 Å", "atoms_with_most_spin": [{"atom": "Ta92", "spin": 0.67, "from_the_added_atom_angstrom": 3.4, "bonds": "O at 1.96, O at 1.98, O at 2.00, O at 2.05, O at 2.15, O at 2.16 Å"}], "unpaired_electrons_tried_in_either_method": [1], "starts": {"HSE06": 2, "r²SCAN": 14}, "largest_force_ev_per_angstrom": 0.042, "relaxed_positions_of_atoms_that_moved_over_0.15_angstrom": {"Ta92": [6.03, 5.53, 9.87], "Na106": [8.76, 6.4, 11.68]}}]}